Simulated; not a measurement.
{"material": "amorphous SiO₂/largely crystalline HfO₂ with an oxide layer of 75% U and 25% Yb", "family": "dipole layers between amorphous silica and largely crystalline hafnia", "design": {"dopant": "U", "codopant": "Yb", "share": 25}, "added_cations_1e14_per_cm2": {"U": 5.44, "Yb": 1.81}, "method": "Learned potentials made this structure. NEP89 quenched the two films, and PET-MAD relaxed them, and then, with every mass set to 25 u, melted the middle of the stack at 5000 K, held it at 3200 K for 4.5 ps, cooled it to 1400 K in 9 ps and then to 100 K, and relaxed it. r²SCAN in VASP at 420 eV (PAW, Γ point, dipole correction) then relaxed it for up to 12 steps, towards 0.12 eV/Å. Atoms tagged 0 stayed where the potentials put them, and those tagged 2 moved as one body. A threshold shift is the vacuum step of a blank, which is the same stack with a layer of HfO₂, less this stack's. The learned potential is poor for open 4f shells, so it melted Lu in place of Yb, and only the DFT relaxation tells the two apart. There Yb is trivalent, with its 4f electrons held in the core, so their levels are left out of the gap. Our DFT code has no PAW file of Eu, Gd or Yb with 4f in the core, so VASP calculated these cells. The undoped ones are our DFT code's.", "check_against_measurements": "This method missed its check: for six elements, differences between mean shifts were 0.32 V off, where 0.25 was allowed and predicting no change gives 0.44. That supports a large change's direction, and not its size. The other quantities are unchecked. No measured shift was compared for U. No measured shift was compared for Yb.", "limits": "There is no silicon channel, gate metal or fixed charge, and the layer was put at the interface by hand. The potentials have no explicit long-range electrostatics. PET-MAD's energies favour large dipoles more than r²SCAN's do, so it probably exaggerates differences between layers. The slab's free faces can set its gap. The melt's height is fixed by an assumed volume for each oxide, which the added thickness mostly repeats.", "note": "This is one small glass. Its step scatters from glass to glass by 0.6 to 1.2 V, depending on the layer, so only the mean of many is a prediction. A state's shares are of its weight inside VASP's PAW spheres, and another division would give other shares.", "zero_of_the_shifts": "The blank only adds HfO₂ to HfO₂, which should shift nothing, yet its vacuum step lies 0.26 ± 0.05 V from that of the stack with no layer, for an unknown cause. So the zero of these shifts is unsure by about that much, and those from the blank were mostly more negative than the measured ones. This layer's mean shift is negative from the blank and positive from the stack with no layer, so the calculation doesn't show which way it moves a threshold.", "threshold_shift_of_all_cells_V": {"mean": -0.079, "standard_error": 0.065, "cells": 127, "mean_from_the_stack_with_no_layer": 0.186}, "r2SCAN": {"vacuum_step_hafnia_less_silica_eV": -1.006, "slab_gap_eV": 1.359, "highest_filled_state_shares": {"O": 0.95, "Si": 0.0, "Hf": 0.05, "U": 0.0, "Yb": 0.0}, "lowest_empty_state_shares": {"O": 0.01, "Si": 0.0, "Hf": 0.0, "U": 0.99, "Yb": 0.0}, "threshold_shift_V": -0.363, "largest_force_left_eV_per_angstrom": 0.286, "dopants": {"U": {"effective_coordination_number": 4.37, "oxygen_bond_angstrom": 1.996, "share_of_its_oxygens_on_Si": 0.26, "share_of_its_oxygens_on_Hf": 0.44}, "Yb": {"effective_coordination_number": 6.29, "oxygen_bond_angstrom": 2.25, "share_of_its_oxygens_on_Si": 0.21, "share_of_its_oxygens_on_Hf": 0.57}}, "Si_O_Si_bridges": 39, "oxygens_on_one_Si": 19, "O_O_bonds": 0}, "structure_from_the_learned_potentials": {"cell_angstrom": [10.5, 10.5, 30.0], "elements": "O O Si O O O O Si Si O O Si O O O Si O O Si Si Si O O Si O O O Si O O Si Si O O O O O Si Si O O O Si Si O O Si O O Si O O O O O O O O O Si O Si Si O O O O Si Si O O Si Hf O O O Hf Hf O O O Hf O Hf O Hf Hf O O Hf Hf O O O O Hf O O O O Hf Hf O Hf Hf O O O O O O O O O Hf Hf Hf Hf O O O O O Hf O O Hf O O O O Hf O O O Hf Hf O O O Hf O O O O O U O U O O O O O U O O O O Yb O O O U O O O U O O U Yb O", "tags": "10001011101011000110110111110011001110110101000100010101111001010000100011221212111121222222212221121212211211221112122212211111111212221122122111111111111111111111111111111", "positions_angstrom": [[1.44, 2.203, 12.538], [0.514, 7.755, 7.949], [7.578, 5.099, 5.987], [5.448, 2.96, 7.341], [0.012, 0.213, 11.584], [6.96, 9.418, 5.77], [10.025, 6.365, 9.87], [4.555, 3.49, 16.743], [2.755, 0.479, 9.452], [1.35, 4.02, 5.403], [2.119, 3.581, 14.896], [0.034, 3.964, 6.387], [1.537, 1.441, 9.915], [0.342, 7.713, 16.383], [3.249, 5.728, 5.633], [6.077, 6.374, 8.241], [7.47, 6.648, 5.413], [8.048, 4.48, 10.483], [0.64, 1.658, 11.239], [3.808, 7.034, 6.397], [8.42, 2.963, 10.891], [7.909, 2.714, 12.407], [5.039, 7.69, 5.568], [9.14, 9.817, 18.004], [9.225, 10.122, 16.373], [9.196, 8.195, 18.54], [9.927, 5.633, 12.494], [4.38, 4.045, 11.342], [6.71, 7.757, 7.674], [0.316, 5.029, 7.579], [7.911, 0.532, 9.205], [4.038, 8.887, 11.214], [4.504, 6.445, 7.771], [2.979, 3.756, 7.474], [10.014, 2.752, 10.839], [3.306, 10.276, 10.805], [1.032, 5.42, 17.414], [4.164, 3.02, 8.298], [10.328, 6.77, 11.432], [4.697, 2.797, 15.198], [4.05, 3.232, 5.15], [2.016, 5.918, 9.221], [5.555, 2.891, 5.735], [10.02, 9.651, 12.669], [9.461, 0.794, 8.581], [3.743, 1.508, 8.707], [9.966, 0.881, 7.052], [7.6, 1.944, 9.951], [0.534, 10.145, 6.739], [2.902, 4.169, 5.883], [2.411, 9.718, 8.478], [6.098, 6.156, 9.802], [6.595, 4.036, 5.223], [3.654, 8.394, 12.732], [0.008, 2.388, 6.775], [7.996, 9.802, 10.217], [5.848, 4.621, 11.855], [3.282, 5.222, 11.464], [1.426, 7.016, 11.538], [0.559, 6.25, 8.59], [9.084, 4.483, 5.822], [6.944, 5.525, 11.018], [1.488, 8.949, 7.393], [4.484, 3.684, 9.761], [8.576, 0.774, 6.242], [6.12, 1.372, 5.56], [6.996, 5.216, 7.522], [7.029, 0.372, 6.496], [2.622, 6.436, 10.623], [2.605, 8.134, 6.507], [6.599, 0.377, 8.12], [6.583, 7.89, 6.05], [4.003, 0.381, 20.717], [7.486, 6.784, 11.82], [6.479, 5.653, 24.842], [1.56, 0.405, 23.036], [3.846, 4.018, 20.705], [2.671, 9.152, 23.318], [2.574, 5.424, 21.211], [9.337, 3.903, 22.837], [0.457, 9.579, 13.945], [1.648, 8.954, 19.594], [6.073, 3.483, 17.321], [1.464, 5.698, 19.425], [4.037, 2.155, 24.806], [9.377, 7.562, 20.611], [0.084, 0.402, 24.423], [4.09, 0.406, 22.842], [9.285, 2.155, 24.797], [2.674, 2.155, 23.326], [7.921, 5.652, 23.314], [9.284, 5.658, 24.793], [6.48, 9.148, 24.842], [3.143, 2.153, 21.263], [1.228, 2.153, 24.85], [5.336, 0.399, 24.427], [4.087, 3.902, 22.842], [8.029, 1.656, 21.145], [0.722, 2.017, 20.006], [6.806, 3.9, 23.035], [7.762, 3.844, 16.36], [5.334, 7.4, 24.42], [7.629, 5.86, 17.455], [5.335, 3.901, 24.428], [7.923, 2.152, 23.319], [7.732, 6.381, 21.011], [2.535, 3.914, 19.181], [1.557, 3.903, 23.036], [5.615, 7.465, 18.843], [5.596, 9.657, 16.06], [9.334, 7.402, 22.83], [6.807, 0.401, 23.032], [0.491, 9.98, 18.026], [5.199, 5.47, 20.663], [0.782, 9.587, 15.906], [0.082, 3.903, 24.425], [5.918, 7.241, 20.942], [2.671, 5.654, 23.32], [1.227, 5.655, 24.844], [9.339, 0.406, 22.835], [7.708, 8.011, 15.816], [4.085, 7.4, 22.836], [6.48, 2.149, 24.846], [7.001, 0.151, 20.02], [0.147, 2.693, 17.431], [9.871, 3.182, 14.185], [9.882, 0.904, 20.857], [2.785, 9.262, 21.196], [4.192, 2.908, 12.484], [1.72, 0.966, 15.881], [2.749, 0.287, 19.074], [0.082, 7.402, 24.417], [7.964, 9.091, 21.159], [1.554, 7.403, 23.025], [4.037, 9.151, 24.792], [7.921, 9.152, 23.312], [7.341, 8.77, 11.811], [5.498, 1.409, 19.901], [6.805, 7.402, 23.025], [1.229, 9.15, 24.842], [9.729, 6.385, 17.382], [9.286, 9.153, 24.787], [4.035, 5.655, 24.797], [10.488, 9.534, 20.651], [9.902, 5.819, 19.348], [0.872, 7.31, 20.556], [6.341, 2.74, 13.732], [3.563, 2.34, 17.374], [1.661, 1.933, 18.151], [7.575, 2.021, 15.435], [6.23, 8.79, 13.643], [9.349, 5.065, 15.869], [7.32, 9.679, 18.141], [6.085, 0.913, 13.499], [4.45, 8.866, 14.579], [3.501, 0.321, 13.803], [5.471, 9.371, 20.674], [3.914, 4.934, 16.76], [1.456, 6.104, 14.491], [2.611, 6.58, 16.498], [2.429, 7.334, 18.565], [4.844, 7.211, 15.777], [2.707, 8.754, 15.675], [2.751, 1.962, 14.232], [5.594, 9.109, 11.041], [9.696, 8.234, 11.863], [8.938, 0.567, 19.074], [6.526, 7.688, 17.203], [6.891, 4.4, 14.662], [3.605, 7.648, 10.271], [0.276, 4.714, 14.231], [7.48, 10.278, 15.064], [8.49, 9.964, 13.141]]}, "structure_after_r2SCAN": {"cell_angstrom": [10.5, 10.5, 30.0], "elements": "O O Si O O O O Si Si O O Si O O O Si O O Si Si Si O O Si O O O Si O O Si Si O O O O O Si Si O O O Si Si O O Si O O Si O O O O O O O O O Si O Si Si O O O O Si Si O O Si Hf O O O Hf Hf O O O Hf O Hf O Hf Hf O O Hf Hf O O O O Hf O O O O Hf Hf O Hf Hf O O O O O O O O O Hf Hf Hf Hf O O O O O Hf O O Hf O O O O Hf O O O Hf Hf O O O Hf O O O O O U O U O O O O O U O O O O Yb O O O U O O O U O O U Yb O", "tags": "10001011101011000110110111110011001110110101000100010101111001010000100011221212111121222222212221121212211211221112122212211111111212221122122111111111111111111111111111111", "positions_angstrom": [[1.558, 2.252, 12.4], [0.514, 7.755, 7.949], [7.578, 5.099, 5.987], [5.448, 2.96, 7.341], [-0.003, 0.32, 11.591], [6.96, 9.418, 5.77], [10.035, 6.417, 9.875], [4.525, 3.686, 16.636], [2.754, 0.476, 9.441], [1.35, 4.02, 5.403], [2.181, 3.705, 14.682], [0.034, 3.964, 6.387], [1.513, 1.434, 9.837], [0.424, 7.898, 16.392], [3.249, 5.728, 5.633], [6.077, 6.374, 8.241], [7.47, 6.648, 5.413], [8.073, 4.589, 10.451], [0.651, 1.725, 11.164], [3.808, 7.034, 6.397], [8.442, 3.064, 10.84], [7.917, 2.847, 12.36], [5.039, 7.69, 5.568], [9.318, 10.025, 17.983], [9.376, 10.399, 16.358], [9.236, 8.394, 18.495], [9.96, 5.719, 12.485], [4.412, 4.106, 11.31], [6.71, 7.757, 7.674], [0.316, 5.029, 7.579], [7.908, 0.596, 9.203], [4.07, 8.922, 11.24], [4.504, 6.445, 7.771], [2.979, 3.756, 7.474], [10.036, 2.836, 10.788], [3.298, 10.283, 10.806], [1.126, 5.628, 17.458], [4.164, 3.02, 8.298], [10.349, 6.86, 11.42], [4.725, 2.913, 15.13], [4.05, 3.232, 5.15], [2.023, 5.945, 9.222], [5.555, 2.891, 5.735], [10.054, 9.744, 12.678], [9.461, 0.794, 8.581], [3.743, 1.508, 8.707], [9.966, 0.881, 7.052], [7.624, 2.052, 9.884], [0.534, 10.145, 6.739], [2.902, 4.169, 5.883], [2.411, 9.718, 8.478], [6.088, 6.205, 9.802], [6.595, 4.036, 5.223], [3.729, 8.444, 12.786], [0.008, 2.388, 6.775], [7.989, 9.921, 10.281], [5.872, 4.706, 11.835], [3.284, 5.248, 11.455], [1.45, 7.092, 11.519], [0.559, 6.25, 8.59], [9.084, 4.483, 5.822], [6.972, 5.624, 11.007], [1.488, 8.949, 7.393], [4.5, 3.71, 9.745], [8.576, 0.774, 6.242], [6.12, 1.372, 5.56], [6.996, 5.216, 7.522], [7.029, 0.372, 6.496], [2.638, 6.476, 10.616], [2.605, 8.134, 6.507], [6.599, 0.377, 8.12], [6.583, 7.89, 6.05], [4.173, 0.594, 20.742], [7.501, 6.895, 11.803], [6.655, 5.884, 24.835], [1.736, 0.636, 23.029], [4.01, 4.251, 20.723], [2.847, 9.383, 23.311], [2.713, 5.625, 21.202], [9.512, 4.134, 22.83], [0.538, 9.669, 13.921], [1.81, 9.118, 19.618], [5.991, 3.858, 17.304], [1.58, 5.887, 19.445], [4.212, 2.386, 24.799], [9.511, 7.779, 20.615], [0.26, 0.632, 24.416], [4.266, 0.636, 22.835], [9.461, 2.385, 24.79], [2.85, 2.386, 23.32], [8.097, 5.883, 23.307], [9.459, 5.888, 24.786], [6.656, 9.379, 24.835], [3.318, 2.376, 21.25], [1.403, 2.384, 24.843], [5.511, 0.63, 24.42], [4.263, 4.133, 22.836], [8.176, 1.853, 21.126], [0.856, 2.184, 20.058], [6.982, 4.131, 23.028], [7.64, 4.283, 16.326], [5.51, 7.631, 24.413], [7.716, 6.134, 17.38], [5.51, 4.132, 24.421], [8.098, 2.383, 23.313], [7.88, 6.617, 21.024], [2.7, 4.107, 19.172], [1.733, 4.134, 23.03], [5.82, 7.705, 18.913], [5.645, 9.969, 16.017], [9.51, 7.632, 22.824], [6.983, 0.632, 23.026], [0.643, 10.119, 18.004], [5.337, 5.723, 20.725], [0.874, 9.758, 15.87], [0.258, 4.134, 24.418], [6.066, 7.476, 21.008], [2.846, 5.885, 23.313], [1.402, 5.886, 24.837], [9.514, 0.637, 22.828], [7.807, 8.352, 15.821], [4.261, 7.631, 22.829], [6.655, 2.38, 24.839], [7.148, 0.387, 20.02], [0.471, 2.938, 17.42], [9.96, 3.272, 14.031], [10.008, 1.057, 20.87], [2.946, 9.476, 21.192], [4.271, 2.958, 12.457], [1.835, 1.106, 15.729], [2.909, 0.465, 19.087], [0.258, 7.633, 24.41], [8.144, 9.333, 21.153], [1.729, 7.634, 23.018], [4.213, 9.381, 24.785], [8.097, 9.382, 23.305], [7.371, 8.88, 11.852], [5.632, 1.602, 19.86], [6.98, 7.633, 23.018], [1.404, 9.38, 24.835], [9.843, 6.558, 17.391], [9.462, 9.384, 24.781], [4.211, 5.886, 24.791], [10.643, 9.711, 20.612], [10.004, 6.052, 19.347], [1.005, 7.502, 20.554], [6.382, 2.963, 13.706], [3.673, 2.473, 17.33], [1.87, 2.114, 18.257], [7.574, 2.393, 15.423], [6.293, 8.953, 13.683], [9.47, 5.137, 15.913], [7.418, 9.958, 18.086], [6.238, 1.094, 13.544], [4.542, 9.031, 14.595], [3.626, 0.392, 13.709], [5.645, 9.613, 20.724], [3.772, 5.059, 16.472], [1.446, 6.26, 14.525], [2.626, 6.794, 16.493], [2.575, 7.506, 18.583], [4.982, 7.467, 15.962], [2.787, 8.912, 15.646], [2.817, 2.037, 14.109], [5.626, 9.16, 11.08], [9.729, 8.33, 11.862], [9.096, 0.732, 19.085], [6.663, 8.04, 17.258], [6.813, 4.721, 14.605], [3.656, 7.67, 10.305], [0.324, 4.829, 14.228], [7.576, 10.572, 15.098], [8.541, 10.058, 13.194]]}, "run_times": ["melt and quench of 2 cells with the learned potential PET-MAD, 64 runs (173 atoms): 2,969 to 5,810 s each on 4 vCPUs (AMD EPYC, Intel Xeon).", "r²SCAN relaxation in VASP, 127 runs (173 atoms): 1,730 to 6,597 s each on 16 vCPUs (AMD EPYC, Intel Xeon).", "HSE06 single point in VASP, 4 runs (173 atoms): 1,782 to 3,195 s each on 16 vCPUs (AMD EPYC, Intel Xeon).", "r²SCAN relaxation in VASP, with no result as it passed its time limit: 24,004 s on 16 vCPUs (Intel Xeon)."]}